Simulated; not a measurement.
{"formula": "CaScSn", "space_group": "Pnma", "property": "magnetic ground state among collinear orders", "method": {"name": "r²SCAN", "program": "dft", "known_error": "On metals with no moment on V to Ni or in an f shell in our tests, it told rightly whether a magnet has a net moment or is an antiferromagnet in 4 of 7, gave moments to 7 of 18 that have no magnetic order, and made weak magnets' moments several times too large. Its competing phases and elements may have used any of our builds. Put on one zero, their energies agreed within 0.13 meV per atom in nine of ten, but about one magnetic run in fifty ended in another state."}, "notes": ["The moments are spins alone, and a site's is that within a sphere whose radius is about 0.4 of its atom's shortest bond.", "The values with spin–orbit coupling rest on a further run, with no atom moved and the spins started along c. All the others leave it out.", "The polarisation is averaged over about 0.1 eV.", "r²SCAN can give a metal moments that are too large, or that the real one lacks, and can choose the wrong order."], "caution": "Some of these results are doubtful; see the notes after them.", "values": {"magnetic_order": "ferromagnetic", "kind_of_order_is_decided_in_this_method": true, "net_moment_μB_per_formula_unit": 1.0, "magnetisation_T": 0.14, "site_moments_μB": {"Ca": 0.08, "Sc": 0.52, "Sn": -0.04}, "spin_polarisation_at_fermi_level_percent": 100, "whole_band_gap_of_the_insulating_spin_eV": 0.63, "with_spin_orbit": {"sizes_of_spin_moments_μB": {"Sc": 0.52}, "net_spin_moment_μB_per_formula_unit": 1.0}, "without_it_on_the_same_k_points": {"sizes_of_spin_moments_μB": {"Sc": 0.52}, "net_spin_moment_μB_per_formula_unit": 1.0}, "list_of_orders": [{"order": "parallel spins", "energy_meV_per_magnetic_atom": 0}, {"order": "spins opposed in none of the Sc–Sc pairs at 3.27 Å, all at 5.36 Å and all at 6.85 Å", "energy_meV_per_magnetic_atom": 13.7}, {"order": "spins opposed in none of the Sc–Sc pairs at 3.27 Å, half at 5.36 Å and half at 6.85 Å", "energy_meV_per_magnetic_atom": 15.4}, {"order": "spins opposed in half of the Sc–Sc pairs at 3.27 Å, none at 5.36 Å and all at 6.85 Å (0.3 μB on Sc)", "energy_meV_per_magnetic_atom": 46}]}, "structure": {"cell": {"a": 8.072, "b": 4.635, "c": 9.063}, "sites": [["Ca", "4c", 0.0319, 0.25, 0.176], ["Sc", "4c", 0.129, 0.25, 0.5553], ["Sn", "4c", 0.2608, 0.25, 0.872]], "relaxed_in": "r²SCAN", "starting_structure": "a calculated one from the Alexandria database"}, "ground_state": {"method": "r²SCAN", "program": "dft", "energy_above_hull_meV_per_atom": 51}, "notes_on_the_results": {"notes": ["By their coarse meshes of k-points, the list's energies can be several meV off.", "This is the lowest state found from 13 collinear starts. The list's distances and energies, per Sc, are from rougher runs with fewer k-points, on the structure relaxed from parallel spins. With the full k-points, and relaxed only where that promised a gain, the best other state lies 13.2 meV per Sc higher. The list leaves out further states, from +46 up.", "It is a half-metal, with its gap in the minority spin."]}}